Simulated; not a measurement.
{"formula": "C4H8Br2N4", "space_group": "P2_1/c", "property": "orbital make-up of the electronic states", "method": {"name": "r²SCAN+rVV10, with Löwdin's projections of the states", "program": "our DFT code", "known_error": "In our tests on 61 crystals, our DFT code and VASP agreed within 0.05 eV on a centre and 1 point on a share nine times in ten, but another choice of orbitals often changes a share by 10 to 60% of itself, and typically moves a centre by 0.1 eV, or by 0.3 for an early metal's d and 0.7 for a metal's p."}, "notes": ["Our DFT code projects the states on free atoms' orbitals, made orthogonal by Löwdin's method, and our own script averages over energy, so counts and shares are approximate.", "A shell's centre is the mean energy of the middle 80% of its filled states, over all its element's atoms, and its marks are the means around their 10% and 90% points. Its count includes its share of the bonds, so a formally empty shell has one too.", "Energies are from the valence-band top, and states are counted down to −12 eV. A shell may have gaps between its marks, so its centre is a mean and needn't be a level. Weight in a distant band can pull a mark far out, and the centre too.", "The shares of the highest filled and the lowest empty state are means over any states that are degenerate with them. Those within 0.3 eV can differ, since a flatter band nearby can outweigh that state.", "The rest of the states lies in shells that aren't named, such as most elements' outer s, or in no orbital, as between the atoms.", "These states are calculated without spin–orbit coupling, which would split Br 4p.", "The remaining notes are on the crystal's structure and ground state.", "In a crystal of molecules, the gap in r²SCAN+rVV10 was typically 35 to 45% narrower than by G₀W₀ in our tests."], "caution": "Some of these results are doubtful; see the notes after them.", "structure": {"cell": {"a": 11.517, "b": 5.485, "c": 15.235, "beta": 121.37}, "sites": [["C", "4e", 0.0012, 0.242, 0.1256], ["C", "4e", 0.1477, 0.1939, 0.2061], ["C", "4e", 0.3068, 0.0535, 0.6797], ["C", "4e", 0.3509, 0.174, 0.0974], ["H", "4e", 0.0287, 0.6679, 0.4496], ["H", "4e", 0.0666, 0.6765, 0.3497], ["H", "4e", 0.1607, 0.0016, 0.2282], ["H", "4e", 0.1818, 0.1963, 0.775], ["H", "4e", 0.3069, 0.6091, 0.2196], ["H", "4e", 0.3937, 0.0927, 0.0558], ["H", "4e", 0.4137, 0.6592, 0.0597], ["H", "4e", 0.4578, -0.0198, 0.3675], ["N", "4e", 0.24, 0.2427, 0.1698], ["N", "4e", 0.2666, 0.0689, 0.1189], ["N", "4e", 0.378, 0.0928, 0.6344], ["N", "4e", 0.4656, 0.5795, 0.1315], ["Br", "4e", 0.0381, 0.0931, 0.3974], ["Br", "4e", 0.3244, 0.6912, 0.3919]], "relaxed_in": "r²SCAN+rVV10", "starting_structure": "a measured one from the Crystallography Open Database"}, "values": {"filled_shells": {"C 2p": {"electrons_per_atom": 2.7, "centre_eV": -5.84, "lower_mark_eV": -10.0, "upper_mark_eV": -2.2}, "H 1s": {"electrons_per_atom": 0.6, "centre_eV": -6.49, "lower_mark_eV": -10.3, "upper_mark_eV": -3.2}, "N 2p": {"electrons_per_atom": 3.3, "centre_eV": -5.61, "lower_mark_eV": -10.8, "upper_mark_eV": -1.6}, "Br 4p": {"electrons_per_atom": 5.4, "centre_eV": -1.03, "lower_mark_eV": -3.7, "upper_mark_eV": -0.1}}, "shares_within_0.3_eV_of_the_valence_band_top_percent": {"Br 4p": 90, "N 2p": 6, "C 2p": 2, "H 1s": 1, "the rest": 1}, "shares_within_0.3_eV_of_the_conduction_band_bottom_percent": {"C 2p": 45, "N 2p": 37, "Br 4p": 6, "H 1s": 3, "the rest": 9}, "shares_of_the_highest_filled_state_percent": {"Br 4p": 97, "C 2p": 1, "N 2p": 1, "the rest": 1}, "shares_of_the_lowest_empty_state_percent": {"C 2p": 42, "N 2p": 21, "Br 4p": 16, "H 1s": 4, "the rest": 17}}, "ground_state": {"method": "r²SCAN+rVV10", "program": "our DFT code", "energy_above_hull_meV_per_atom": 334, "magnetic_order": "none"}, "notes_on_the_results": {"notes": ["What a shell has below the lowest energy that is counted, as in the 2s bands of N, O and F, is left out, so its count can be short. That limit may run through a band here, so the marks and centres of H 1s and N 2p may depend on it."]}, "run_times": {"this_property": ["Our DFT code, r²SCAN+rVV10 single point with density of states (72 atoms, 45 k-points, 250-point k-mesh for the density of states): 4.1 min on 16 vCPUs (Intel Xeon)."]}}